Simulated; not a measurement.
{"formula": "Ca3Ag8", "space_group": "Im-3m", "property": "phonon spectrum", "method": {"name": "harmonic phonons by finite displacements in r²SCAN", "program": "Our DFT code for the forces and phonopy 4.13 for the interpolation, with our own scripts for the force constants and sums", "known_error": "In our tests of r²SCAN, 11 of 136 crystals with a measured structure had an imaginary mode, and in 7 crystals whose lowest mode was at 20i to 73i cm⁻¹, VASP's lay within 9 cm⁻¹ of it."}, "notes": ["The force constants are from frozen waves at 3 distinct wavevectors, on a superlattice that is at least 17 Å across. The softest waves were calculated again with more k-points.", "The electrons are smeared by 0.15 eV, which weakens any anomaly that comes from the Fermi surface.", "The zone's boundary is listed only where a wave doubles the cell.", "In a metal an imaginary mode can depend on the functional: in our test on a compound without moments, one of about 70i cm⁻¹ in r²SCAN was a real 75 in PBEsol.", "The k-points can move a metal's low modes far: in our tests a denser mesh raised one by half in one metal, and made a large imaginary one real in another.", "The dispersion's lines are in the reciprocal axes of the conventional cell, and run from Γ up to the wave that doubles the primitive cell. A point with * is interpolated, which is least sure for the lowest branches, and can make a real mode imaginary.", "A negative frequency is an imaginary one."], "caution": "Some of these results are doubtful; see the notes after them.", "structure": {"cell": {"a": 9.919}, "sites": [["Ca", "12e", 0.2825, 0, 0], ["Ag", "8c", 0.25, 0.25, 0.25], ["Ag", "24h", 0, 0.3393, 0.3393]], "relaxed_in": "r²SCAN", "starting_structure": "a calculated one from the Materials Project"}, "values": {"has_imaginary_modes": true, "most_imaginary_frequency_cm-1": -10, "most_imaginary_at": "Γ", "highest_frequency_cm-1": 185, "optical_frequencies_at_gamma_cm-1": [-10, 20, 29, 29, 29, 55, 55, 55, 56, 56, 66, 66, 66, 69, 75, 75, 79, 79, 79, 82, 82, 82, 94, 94, 94, 101, 101, 101, 113, 122, 122, 122, 122, 122, 122, 130, 130, 130, 132, 132, 138, 138, 138, 142, 142, 142, 149, 149, 149, 152, 152, 158, 158, 158, 161, 161, 161, 173, 180, 180, 180, 180, 180], "frequencies_at_zone_boundary_cm-1": {"N": [23, 26, 27, 28, 29, 38, 42, 48, 50, 54, 54, 55, 57, 57, 59, 66, 68, 68, 74, 80, 81, 81, 83, 88, 94, 96, 98, 99, 100, 102, 102, 105, 109, 111, 113, 118, 118, 122, 125, 125, 126, 130, 133, 134, 137, 137, 145, 145, 146, 146, 147, 147, 150, 156, 158, 159, 161, 167, 170, 172, 173, 173, 175, 177, 180, 183], "H": [28, 28, 28, 28, 41, 41, 55, 55, 55, 59, 59, 59, 61, 61, 61, 70, 70, 70, 71, 71, 71, 73, 76, 76, 93, 93, 93, 98, 98, 98, 100, 100, 100, 117, 117, 117, 118, 118, 133, 133, 133, 139, 139, 139, 139, 139, 139, 140, 140, 140, 142, 142, 151, 151, 151, 154, 167, 167, 167, 169, 169, 169, 170, 185, 185, 185]}, "dispersion_cm-1": {"(ζ, 0, 0)": {"ζ = 0": [-10, 0, 0, 0, 20, 29, 29, 29, 55, 55, 55, 56, 56, 66, 66, 66, 69, 75, 75, 79, 79, 79, 82, 82, 82, 94, 94, 94, 101, 101, 101, 113, 122, 122, 122, 122, 122, 122, 130, 130, 130, 132, 132, 138, 138, 138, 142, 142, 142, 149, 149, 149, 152, 152, 158, 158, 158, 161, 161, 161, 173, 180, 180, 180, 180, 180], "ζ = 1/2*": [24, 27, 27, 27, 35, 35, 36, 45, 47, 54, 54, 59, 62, 63, 66, 67, 67, 67, 70, 75, 75, 78, 78, 93, 94, 94, 95, 95, 102, 102, 102, 104, 110, 110, 113, 116, 116, 127, 129, 131, 131, 134, 135, 136, 136, 136, 142, 142, 143, 145, 149, 149, 149, 152, 158, 162, 162, 165, 165, 165, 169, 174, 174, 183, 183, 183], "ζ = 1": [28, 28, 28, 28, 41, 41, 55, 55, 55, 59, 59, 59, 61, 61, 61, 70, 70, 70, 71, 71, 71, 73, 76, 76, 93, 93, 93, 98, 98, 98, 100, 100, 100, 117, 117, 117, 118, 118, 133, 133, 133, 139, 139, 139, 139, 139, 139, 140, 140, 140, 142, 142, 151, 151, 151, 154, 167, 167, 167, 169, 169, 169, 170, 185, 185, 185]}, "(ζ, ζ, 0)": {"ζ = 0": [-10, 0, 0, 0, 20, 29, 29, 29, 55, 55, 55, 56, 56, 66, 66, 66, 69, 75, 75, 79, 79, 79, 82, 82, 82, 94, 94, 94, 101, 101, 101, 113, 122, 122, 122, 122, 122, 122, 130, 130, 130, 132, 132, 138, 138, 138, 142, 142, 142, 149, 149, 149, 152, 152, 158, 158, 158, 161, 161, 161, 173, 180, 180, 180, 180, 180], "ζ = 1/4*": [17, 21, 23, 24, 28, 29, 30, 40, 51, 52, 53, 56, 60, 64, 65, 66, 68, 68, 70, 79, 79, 81, 84, 84, 90, 92, 94, 96, 103, 105, 107, 110, 111, 114, 117, 117, 118, 120, 127, 132, 134, 134, 135, 135, 136, 138, 141, 143, 144, 145, 147, 150, 153, 154, 154, 158, 161, 164, 165, 165, 171, 177, 178, 179, 180, 182], "ζ = 1/2": [23, 26, 27, 28, 29, 38, 42, 48, 50, 54, 54, 55, 57, 57, 59, 66, 68, 68, 74, 80, 81, 81, 83, 88, 94, 96, 98, 99, 100, 102, 102, 105, 109, 111, 113, 118, 118, 122, 125, 125, 126, 130, 133, 134, 137, 137, 145, 145, 146, 146, 147, 147, 150, 156, 158, 159, 161, 167, 170, 172, 173, 173, 175, 177, 180, 183]}, "(ζ, ζ, ζ)": {"ζ = 0": [-10, 0, 0, 0, 20, 29, 29, 29, 55, 55, 55, 56, 56, 66, 66, 66, 69, 75, 75, 79, 79, 79, 82, 82, 82, 94, 94, 94, 101, 101, 101, 113, 122, 122, 122, 122, 122, 122, 130, 130, 130, 132, 132, 138, 138, 138, 142, 142, 142, 149, 149, 149, 152, 152, 158, 158, 158, 161, 161, 161, 173, 180, 180, 180, 180, 180], "ζ = 1/2*": [26, 26, 26, 33, 35, 35, 35, 49, 49, 53, 53, 53, 55, 55, 55, 66, 66, 66, 80, 80, 86, 90, 90, 90, 95, 95, 95, 99, 106, 106, 106, 108, 108, 108, 108, 108, 122, 122, 122, 122, 129, 129, 129, 136, 136, 136, 138, 138, 145, 145, 145, 150, 150, 150, 167, 167, 167, 171, 173, 173, 173, 175, 175, 176, 176, 176], "ζ = 1": [28, 28, 28, 28, 41, 41, 55, 55, 55, 59, 59, 59, 61, 61, 61, 70, 70, 70, 71, 71, 71, 73, 76, 76, 93, 93, 93, 98, 98, 98, 100, 100, 100, 117, 117, 117, 118, 118, 133, 133, 133, 139, 139, 139, 139, 139, 139, 140, 140, 140, 142, 142, 151, 151, 151, 154, 167, 167, 167, 169, 169, 169, 170, 185, 185, 185]}}, "density_of_states": {"bin_width_cm-1": 10, "percent_of_modes": [0, 0, 6, 3, 4, 7, 7, 5, 4, 7, 7, 6, 5, 9, 9, 4, 8, 5, 3], "percent_imaginary": "<0.1"}, "mean_frequency_cm-1": null, "zero_point_energy_meV_per_atom": null, "vibrational_entropy_J_per_K_mol_atoms": null, "isochoric_heat_capacity_J_per_K_mol_atoms": null}, "ground_state": {"method": "r²SCAN", "program": "our DFT code", "energy_above_hull_meV_per_atom": 38, "magnetic_order": "none"}, "notes_on_the_results": {"notes": ["There are imaginary modes at 1 of the 3 wavevectors that were calculated. The lowest calculated mode is 10i cm⁻¹ at Γ. It has 100% of its kinetic energy on Ag. Ag moves furthest. So the crystal, as calculated, would probably distort at 0 K, unless zero-point motion prevents it. Heat can make such a structure stable, which harmonic phonons can't show.", "The sums over the modes don't count as values, since they need every mode to be real. With every imaginary mode taken as a real one of the same size, the sums over the zone give a mean frequency of 107 cm⁻¹, a zero-point energy of 20.0 meV per atom, and at 298 K an entropy of 44.8 and a heat capacity of 24.3 J/(K·mol of atoms)."]}, "run_times": {"this_property": ["Our DFT code, r²SCAN single point (22 atoms, 6×6×6 k-mesh): 34 s on 4 vCPUs (AMD EPYC).", "Our DFT code, r²SCAN single point, 36 runs: from 17 s (22 atoms, 8×8×8 k-mesh) to 21 min (44 atoms, 256 k-points) on 16 vCPUs (AMD EPYC), summing to 3.6 h.", "phonopy, phonon spectrum and thermal properties from given force constants (22 atoms): 1 s on 4 vCPUs (AMD EPYC).", "phonopy, phonon density of states from given force constants (22 atoms): 1 s on 4 vCPUs (AMD EPYC).", "phonopy, phonon dispersion from given force constants (22 atoms): 1 s on 4 vCPUs (AMD EPYC).", "Together these used 57 vCPU-hours."]}}